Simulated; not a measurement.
{"material": "amorphous Si₁O₀.₈N₀.₈ on GaN", "family": "amorphous insulators on GaN and silicon carbide", "design": {"channel": "GaN", "host": "Si", "guest": "Si", "share": 0.3, "nitrogen": 0.5}, "what": "one periodic stack of amorphous Si₁O₀.₈N₀.₈ and GaN(0001), with two interfaces", "formula": "Ga120H18N164O45Si51", "method": "Quenched from the melt with the learned potential PET-MAD, and partly relaxed in r²SCAN with the channel's inner planes held. The barriers use this stack's line-up, HSE06 edges for the channel, and dielectric-dependent PBE0 edges for the vibrating glass. The channel is two mirrored halves, whose backs are capped with hydrogen and face each other across a gap.", "check_against_measurements": {"summary": "Barriers for holes were compared with 18 photoemission values from three groups, mostly of simple oxides on GaN. A change of insulator within one group's values was 0.63 eV off, against 1.03 eV for predicting no change, but among the metal oxides alone it was hardly better than predicting no change. Barriers for electrons failed the same check (1.6 eV off, no better than no change), and oxynitrides, the interface's own dipole and the other properties are unchecked.", "properties": {"barrier for holes": {"bar": "missed, with an error in a change of 0.63 eV, where 0.5 was allowed and predicting no change gives 1.03", "least_change_taken_as_resolved": "0.65 eV"}}, "failed": {"barrier for electrons": "an error in a change of 1.63 eV, against a bar of 0.50 and 1.60 for predicting no change"}}, "known_limit": "Against 12 measured cases on GaN and SiC, ten of this method's conduction edges were within about 0.8 eV, as often high as low. MgO's was about 3 eV too low, and that of an oxide of Al and Ti 1.5 eV too high. So a change in the barrier for electrons between insulators was no better than predicting none.", "caveats": ["By our own rule, a cell is partly crystallised if its cations' strongest Bragg peak is over half a perfect crystal's. Glassy ones have 0.15 to 0.4 of it, and some lie between.", "The hybrid's gaps of these glasses can miss those of real films by about 2 eV either way. Silica's is 9.9 eV against a measured 8.9 (Afanas'ev and Stesmans, 2000), and MgO's barriers on GaN are 2.3 eV for holes and 0.1 for electrons, against a measured 1.2 and 2.8 (Supardan and colleagues, 2019)."], "against_photoemission": "This very pair wasn't compared. In the check's SiO₂ on GaN, the barrier for holes is within 0.1 eV of the median of 2 series of measurements (whose values span 1.2 eV). In the check's Si₃N₄ on GaN, the barrier for holes is 0.53 eV above one group's measured value. Nitrogen moves the valence edge, and this design may miss by another amount.", "quench_ps": 13.8, "partly_crystallised": false, "strongest_bragg_peak_of_the_cations": 0.154, "barriers_ev": {"electrons": 3.567, "holes": -0.294}, "r2scan_gap_at_one_k_point_ev": 0.396, "largest_force_left_ev_angstrom": 0.106, "structure_from_learned_potential": {"lattice_angstrom": [[9.567, 5.524, 0.0], [-9.567, 5.524, 0.0], [0.0, 0.0, 47.817]], "sites_fractional": [["Ga", 0.9998, 0.4985, 0.5869], ["Ga", 0.1675, 0.8317, 0.5862], ["Ga", 0.006, 0.0023, 0.5912], ["Ga", 0.1693, 0.3396, 0.5869], ["Ga", 0.3463, 0.6805, 0.5877], ["Ga", 0.3298, 0.1693, 0.5879], ["Ga", 0.5038, 0.5037, 0.5813], ["Ga", 0.6725, 0.8442, 0.5845], ["Ga", 0.4972, 0.0055, 0.5899], ["Ga", 0.6737, 0.3378, 0.5808], ["Ga", 0.8353, 0.6747, 0.5854], ["Ga", 0.848, 0.1676, 0.5847], ["N", 0.171, 0.6649, 0.5743], ["N", 0.3337, 0.0044, 0.5739], ["N", 0.1655, 0.1706, 0.5741], ["N", 0.338, 0.5081, 0.5725], ["N", 0.5047, 0.8469, 0.5729], ["N", 0.5026, 0.3326, 0.5735], ["N", 0.669, 0.6736, 0.5718], ["N", 0.8446, 0.0015, 0.5724], ["N", 0.6718, 0.1675, 0.5758], ["N", 0.8361, 0.5069, 0.5726], ["N", 0.0042, 0.8372, 0.5731], ["N", 0.0068, 0.3402, 0.5714], ["Ga", 0.1675, 0.6662, 0.533], ["Ga", 0.3333, 0.0004, 0.533], ["Ga", 0.1648, 0.1662, 0.5333], ["Ga", 0.332, 0.501, 0.532], ["Ga", 0.4997, 0.8347, 0.5325], ["Ga", 0.4984, 0.3318, 0.5315], ["Ga", 0.6681, 0.6687, 0.5314], ["Ga", 0.8363, 0.9999, 0.5322], ["Ga", 0.6666, 0.164, 0.5325], ["Ga", 0.8356, 0.5025, 0.5315], ["Ga", 0.0013, 0.8355, 0.5327], ["Ga", 0.0018, 0.3349, 0.5317], ["N", 0.0, 0.5, 0.5191], ["N", 0.1667, 0.8333, 0.5191], ["N", 0.0, 0.0, 0.5191], ["N", 0.1667, 0.3333, 0.5191], ["N", 0.3333, 0.6667, 0.5191], ["N", 0.3333, 0.1667, 0.5191], ["N", 0.5, 0.5, 0.5191], ["N", 0.6667, 0.8333, 0.5191], ["N", 0.5, 0.0, 0.5191], ["N", 0.6667, 0.3333, 0.5191], ["N", 0.8333, 0.6667, 0.5191], ["N", 0.8333, 0.1667, 0.5191], ["Ga", 0.0, 0.5, 0.4781], ["Ga", 0.1667, 0.8333, 0.4781], ["Ga", 0.0, 0.0, 0.4781], ["Ga", 0.1667, 0.3333, 0.4781], ["Ga", 0.3333, 0.6667, 0.4781], ["Ga", 0.3333, 0.1667, 0.4781], ["Ga", 0.5, 0.5, 0.4781], ["Ga", 0.6667, 0.8333, 0.4781], ["Ga", 0.5, 0.0, 0.4781], ["Ga", 0.6667, 0.3333, 0.4781], ["Ga", 0.8333, 0.6667, 0.4781], ["Ga", 0.8333, 0.1667, 0.4781], ["N", 0.1667, 0.6667, 0.4648], ["N", 0.3333, 1.0, 0.4648], ["N", 0.1667, 0.1667, 0.4648], ["N", 0.3333, 0.5, 0.4648], ["N", 0.5, 0.8333, 0.4648], ["N", 0.5, 0.3333, 0.4648], ["N", 0.6667, 0.6667, 0.4648], ["N", 0.8333, 1.0, 0.4648], ["N", 0.6667, 0.1667, 0.4648], ["N", 0.8333, 0.5, 0.4648], ["N", 0.0, 0.8333, 0.4648], ["N", 1.0, 0.3333, 0.4648], ["Ga", 0.1667, 0.6667, 0.4238], ["Ga", 0.3333, 1.0, 0.4238], ["Ga", 0.1667, 0.1667, 0.4238], ["Ga", 0.3333, 0.5, 0.4238], ["Ga", 0.5, 0.8333, 0.4238], ["Ga", 0.5, 0.3333, 0.4238], ["Ga", 0.6667, 0.6667, 0.4238], ["Ga", 0.8333, 1.0, 0.4238], ["Ga", 0.6667, 0.1667, 0.4238], ["Ga", 0.8333, 0.5, 0.4238], ["Ga", 0.0, 0.8333, 0.4238], ["Ga", 1.0, 0.3333, 0.4238], ["N", 0.0, 0.5, 0.4104], ["N", 0.1667, 0.8333, 0.4104], ["N", 0.0, 0.0, 0.4104], ["N", 0.1667, 0.3333, 0.4104], ["N", 0.3333, 0.6667, 0.4104], ["N", 0.3333, 0.1667, 0.4104], ["N", 0.5, 0.5, 0.4104], ["N", 0.6667, 0.8333, 0.4104], ["N", 0.5, 0.0, 0.4104], ["N", 0.6667, 0.3333, 0.4104], ["N", 0.8333, 0.6667, 0.4104], ["N", 0.8333, 0.1667, 0.4104], ["Ga", 0.0, 0.5, 0.3695], ["Ga", 0.1667, 0.8333, 0.3695], ["Ga", 0.0, 0.0, 0.3695], ["Ga", 0.1667, 0.3333, 0.3695], ["Ga", 0.3333, 0.6667, 0.3695], ["Ga", 0.3333, 0.1667, 0.3695], ["Ga", 0.5, 0.5, 0.3695], ["Ga", 0.6667, 0.8333, 0.3695], ["Ga", 0.5, 0.0, 0.3695], ["Ga", 0.6667, 0.3333, 0.3695], ["Ga", 0.8333, 0.6667, 0.3695], ["Ga", 0.8333, 0.1667, 0.3695], ["N", 0.1667, 0.6667, 0.3561], ["N", 0.3333, 1.0, 0.3561], ["N", 0.1667, 0.1667, 0.3561], ["N", 0.3333, 0.5, 0.3561], ["N", 0.5, 0.8333, 0.3561], ["N", 0.5, 0.3333, 0.3561], ["N", 0.6667, 0.6667, 0.3561], ["N", 0.8333, 1.0, 0.3561], ["N", 0.6667, 0.1667, 0.3561], ["N", 0.8333, 0.5, 0.3561], ["N", 0.0, 0.8333, 0.3561], ["N", 1.0, 0.3333, 0.3561], ["H", 0.3333, 1.0, 0.3348], ["H", 0.1667, 0.1667, 0.3348], ["H", 0.3333, 0.5, 0.3348], ["H", 0.5, 0.8333, 0.3348], ["H", 0.6667, 0.6667, 0.3348], ["H", 0.6667, 0.1667, 0.3348], ["H", 0.8333, 0.5, 0.3348], ["H", 0.0, 0.8333, 0.3348], ["H", 1.0, 0.3333, 0.3348], ["Ga", 0.9968, 0.5037, 0.9995], ["Ga", 0.1658, 0.833, 0.9991], ["Ga", 0.999, 0.9924, 0.0035], ["Ga", 0.1637, 0.3177, 0.9956], ["Ga", 0.3281, 0.6619, 0.0001], ["Ga", 0.331, 0.1627, 0.997], ["Ga", 0.4998, 0.4997, 0.0053], ["Ga", 0.6587, 0.828, 0.0014], ["Ga", 0.496, 0.9922, 0.9995], ["Ga", 0.6699, 0.3286, 0.9977], ["Ga", 0.8322, 0.6669, 0.0017], ["Ga", 0.8294, 0.1644, 0.0047], ["N", 0.1617, 0.6625, 0.0137], ["N", 0.3333, 0.0015, 0.0131], ["N", 0.1688, 0.1638, 0.0141], ["N", 0.3264, 0.4899, 0.0116], ["N", 0.4937, 0.8277, 0.0151], ["N", 0.5011, 0.3301, 0.0104], ["N", 0.6646, 0.6643, 0.0153], ["N", 0.83, 0.9972, 0.0135], ["N", 0.6622, 0.1611, 0.0138], ["N", 0.8302, 0.4955, 0.0132], ["N", 0.0002, 0.8269, 0.0154], ["N", 0.0013, 0.3338, 0.0093], ["Ga", 0.1663, 0.6672, 0.0543], ["Ga", 0.3329, 0.0, 0.0537], ["Ga", 0.1684, 0.1672, 0.0543], ["Ga", 0.3311, 0.499, 0.0541], ["Ga", 0.4989, 0.8331, 0.0549], ["Ga", 0.4998, 0.3308, 0.054], ["Ga", 0.6675, 0.6674, 0.0557], ["Ga", 0.8327, 0.9986, 0.0551], ["Ga", 0.6644, 0.1653, 0.0548], ["Ga", 0.8331, 0.4994, 0.0542], ["Ga", 0.0011, 0.8322, 0.0553], ["Ga", 0.0021, 0.3349, 0.054], ["N", 0.0, 0.5, 0.0677], ["N", 0.1667, 0.8333, 0.0677], ["N", 0.0, 0.0, 0.0677], ["N", 0.1667, 0.3333, 0.0677], ["N", 0.3333, 0.6667, 0.0677], ["N", 0.3333, 0.1667, 0.0677], ["N", 0.5, 0.5, 0.0677], ["N", 0.6667, 0.8333, 0.0677], ["N", 0.5, 0.0, 0.0677], ["N", 0.6667, 0.3333, 0.0677], ["N", 0.8333, 0.6667, 0.0677], ["N", 0.8333, 0.1667, 0.0677], ["Ga", 0.0, 0.5, 0.1086], ["Ga", 0.1667, 0.8333, 0.1086], ["Ga", 0.0, 0.0, 0.1086], ["Ga", 0.1667, 0.3333, 0.1086], ["Ga", 0.3333, 0.6667, 0.1086], ["Ga", 0.3333, 0.1667, 0.1086], ["Ga", 0.5, 0.5, 0.1086], ["Ga", 0.6667, 0.8333, 0.1086], ["Ga", 0.5, 0.0, 0.1086], ["Ga", 0.6667, 0.3333, 0.1086], ["Ga", 0.8333, 0.6667, 0.1086], ["Ga", 0.8333, 0.1667, 0.1086], ["N", 0.1667, 0.6667, 0.122], ["N", 0.3333, 1.0, 0.122], ["N", 0.1667, 0.1667, 0.122], ["N", 0.3333, 0.5, 0.122], ["N", 0.5, 0.8333, 0.122], ["N", 0.5, 0.3333, 0.122], ["N", 0.6667, 0.6667, 0.122], ["N", 0.8333, 1.0, 0.122], ["N", 0.6667, 0.1667, 0.122], ["N", 0.8333, 0.5, 0.122], ["N", 0.0, 0.8333, 0.122], ["N", 1.0, 0.3333, 0.122], ["Ga", 0.1667, 0.6667, 0.1629], ["Ga", 0.3333, 1.0, 0.1629], ["Ga", 0.1667, 0.1667, 0.1629], ["Ga", 0.3333, 0.5, 0.1629], ["Ga", 0.5, 0.8333, 0.1629], ["Ga", 0.5, 0.3333, 0.1629], ["Ga", 0.6667, 0.6667, 0.1629], ["Ga", 0.8333, 1.0, 0.1629], ["Ga", 0.6667, 0.1667, 0.1629], ["Ga", 0.8333, 0.5, 0.1629], ["Ga", 0.0, 0.8333, 0.1629], ["Ga", 1.0, 0.3333, 0.1629], ["N", 0.0, 0.5, 0.1763], ["N", 0.1667, 0.8333, 0.1763], ["N", 0.0, 0.0, 0.1763], ["N", 0.1667, 0.3333, 0.1763], ["N", 0.3333, 0.6667, 0.1763], ["N", 0.3333, 0.1667, 0.1763], ["N", 0.5, 0.5, 0.1763], ["N", 0.6667, 0.8333, 0.1763], ["N", 0.5, 0.0, 0.1763], ["N", 0.6667, 0.3333, 0.1763], ["N", 0.8333, 0.6667, 0.1763], ["N", 0.8333, 0.1667, 0.1763], ["Ga", 0.0, 0.5, 0.2173], ["Ga", 0.1667, 0.8333, 0.2173], ["Ga", 0.0, 0.0, 0.2173], ["Ga", 0.1667, 0.3333, 0.2173], ["Ga", 0.3333, 0.6667, 0.2173], ["Ga", 0.3333, 0.1667, 0.2173], ["Ga", 0.5, 0.5, 0.2173], ["Ga", 0.6667, 0.8333, 0.2173], ["Ga", 0.5, 0.0, 0.2173], ["Ga", 0.6667, 0.3333, 0.2173], ["Ga", 0.8333, 0.6667, 0.2173], ["Ga", 0.8333, 0.1667, 0.2173], ["N", 0.1667, 0.6667, 0.2306], ["N", 0.3333, 1.0, 0.2306], ["N", 0.1667, 0.1667, 0.2306], ["N", 0.3333, 0.5, 0.2306], ["N", 0.5, 0.8333, 0.2306], ["N", 0.5, 0.3333, 0.2306], ["N", 0.6667, 0.6667, 0.2306], ["N", 0.8333, 1.0, 0.2306], ["N", 0.6667, 0.1667, 0.2306], ["N", 0.8333, 0.5, 0.2306], ["N", 0.0, 0.8333, 0.2306], ["N", 1.0, 0.3333, 0.2306], ["H", 0.3333, 1.0, 0.252], ["H", 0.1667, 0.1667, 0.252], ["H", 0.3333, 0.5, 0.252], ["H", 0.5, 0.8333, 0.252], ["H", 0.6667, 0.6667, 0.252], ["H", 0.6667, 0.1667, 0.252], ["H", 0.8333, 0.5, 0.252], ["H", 0.0, 0.8333, 0.252], ["H", 1.0, 0.3333, 0.252], ["Si", 0.866, 0.8466, 0.7969], ["Si", 0.7392, 0.2854, 0.8019], ["N", 0.7219, 0.1195, 0.7957], ["O", 0.2143, 0.3251, 0.84], ["Si", 0.3379, 0.9764, 0.9479], ["Si", 0.3761, 0.5377, 0.6336], ["O", 0.1155, 0.579, 0.6947], ["O", 0.3904, 0.6029, 0.881], ["O", 0.0802, 0.6573, 0.7884], ["Si", 0.6985, 0.712, 0.9464], ["O", 0.6326, 0.812, 0.8636], ["Si", 0.0651, 0.3182, 0.8332], ["O", 0.873, 0.3936, 0.7807], ["N", 0.7556, 0.8964, 0.809], ["N", 0.5022, 0.8726, 0.8169], ["N", 0.5309, 0.4562, 0.6961], ["Si", 0.1884, 0.6864, 0.9466], ["Si", 0.6124, 0.3815, 0.68], ["Si", 0.7576, 0.6376, 0.7475], ["N", 0.6102, 0.691, 0.6619], ["O", 0.447, 0.9618, 0.7153], ["N", 0.4719, 0.7104, 0.709], ["O", 0.3605, 0.0227, 0.9146], ["Si", 0.0341, 0.4946, 0.7904], ["Si", 0.3824, 0.8736, 0.8379], ["O", 0.7361, 0.2093, 0.6467], ["Si", 0.6098, 0.8082, 0.8295], ["Si", 0.1427, 0.1602, 0.8888], ["N", 0.9493, 0.9885, 0.7751], ["O", 0.1505, 0.252, 0.9591], ["O", 0.0963, 0.7816, 0.8639], ["O", 0.2538, 0.0088, 0.6644], ["O", 0.4876, 0.8064, 0.9169], ["Si", 0.5523, 0.7545, 0.7417], ["Si", 0.9019, 0.2986, 0.6382], ["O", 0.7835, 0.4932, 0.9229], ["O", 0.081, 0.2696, 0.8951], ["O", 0.4417, 0.1983, 0.7372], ["N", 0.5656, 0.8789, 0.76], ["O", 0.1187, 0.4542, 0.767], ["N", 0.0685, 0.035, 0.9148], ["Si", 0.5734, 0.8134, 0.6442], ["Si", 0.8649, 0.0781, 0.7911], ["Si", 0.0201, 0.3214, 0.7471], ["Si", 0.1943, 0.0978, 0.6473], ["N", 0.0603, 0.4626, 0.8235], ["O", 0.9384, 0.3938, 0.7251], ["O", 0.0081, 0.9878, 0.7032], ["N", 0.1498, 0.8051, 0.6256], ["Si", 0.9651, 0.3278, 0.8931], ["O", 0.7187, 0.305, 0.9626], ["N", 0.4105, 0.7009, 0.6274], ["Si", 0.9202, 0.4253, 0.8475], ["Si", 0.5612, 0.9756, 0.7866], ["O", 0.1731, 0.1466, 0.7393], ["O", 0.8402, 0.7271, 0.7196], ["Si", 0.9854, 0.8303, 0.704], ["Si", 0.6721, 0.602, 0.6403], ["O", 0.9158, 0.1802, 0.7608], ["N", 0.0028, 0.7598, 0.6725], ["O", 0.5829, 0.553, 0.936], ["Si", 0.9979, 0.8076, 0.6381], ["N", 0.2049, 0.6801, 0.9112], ["O", 0.4408, 0.0227, 0.7806], ["O", 0.7919, 0.8155, 0.9215], ["N", 0.8182, 0.6756, 0.9635], ["N", 0.3196, 0.6679, 0.9611], ["Si", 0.4986, 0.5816, 0.688], ["Si", 0.2941, 0.912, 0.6446], ["O", 0.6008, 0.2862, 0.7879], ["N", 0.1335, 0.0723, 0.8561], ["O", 0.2942, 0.9407, 0.8241], ["N", 0.223, 0.3946, 0.6247], ["Si", 0.393, 0.1836, 0.9184], ["N", 0.1916, 0.8334, 0.9597], ["O", 0.6178, 0.6562, 0.7483], ["Si", 0.1208, 0.0516, 0.7683], ["N", 0.4567, 0.0121, 0.6299], ["O", 0.7754, 0.4287, 0.6917], ["N", 0.0074, 0.1728, 0.8137], ["O", 0.9132, 0.8534, 0.8739], ["O", 0.0125, 0.9761, 0.9666], ["O", 0.5286, 0.6345, 0.8303], ["N", 0.0974, 0.3094, 0.7166], ["Si", 0.54, 0.6333, 0.866], ["N", 0.4814, 0.9657, 0.9603], ["N", 0.6058, 0.5412, 0.8798], ["Si", 0.2978, 0.01, 0.7935], ["Si", 0.3651, 0.7269, 0.8934], ["Si", 0.782, 0.3864, 0.7236], ["Si", 0.9413, 0.8618, 0.9072], ["Si", 0.0448, 0.4106, 0.6975], ["N", 0.0405, 0.9794, 0.6308], ["O", 0.0117, 0.5715, 0.9572], ["N", 0.24, 0.1348, 0.7974], ["N", 0.1563, 0.9136, 0.7714], ["O", 0.6912, 0.8964, 0.6215], ["N", 0.3633, 0.8312, 0.8693], ["N", 0.5638, 0.3004, 0.9162], ["Si", 0.0261, 0.7677, 0.7882], ["Si", 0.0725, 0.6766, 0.8904], ["O", 0.3072, 0.2398, 0.9001], ["N", 0.1787, 0.2037, 0.6735], ["N", 0.3098, 0.1267, 0.955], ["O", 0.316, 0.1949, 0.6254], ["N", 0.7692, 0.3627, 0.8328], ["Si", 0.1587, 0.1663, 0.8252], ["Si", 0.5148, 0.1324, 0.7155], ["O", 0.9312, 0.4393, 0.6225], ["N", 0.7139, 0.4654, 0.7442], ["N", 0.8305, 0.6969, 0.6247], ["N", 0.9865, 0.8322, 0.8187], ["Si", 0.7249, 0.3169, 0.9285], ["Si", 0.116, 0.1595, 0.7083], ["Si", 0.1285, 0.1012, 0.9483], ["O", 0.5161, 0.5276, 0.6211], ["N", 0.8331, 0.2709, 0.9148], ["Si", 0.5902, 0.2951, 0.7548], ["O", 0.2927, 0.8074, 0.675], ["N", 0.6165, 0.7872, 0.9637], ["O", 0.1104, 0.8021, 0.7174], ["N", 0.9928, 0.5018, 0.8792], ["Si", 0.1727, 0.339, 0.6578], ["O", 0.3359, 0.4979, 0.6686], ["O", 0.9397, 0.2797, 0.8583], ["Si", 0.4821, 0.8102, 0.9503], ["Si", 0.9054, 0.6275, 0.9415], ["Si", 0.6158, 0.4764, 0.9093], ["N", 0.5393, 0.1903, 0.6811], ["Si", 0.1258, 0.7286, 0.6889], ["N", 0.6696, 0.2211, 0.7338], ["Si", 0.5804, 0.0939, 0.6564], ["Si", 0.4516, 0.8489, 0.6943], ["N", 0.856, 0.7091, 0.7765], ["N", 0.5719, 0.9334, 0.669], ["Si", 0.0386, 0.8847, 0.8522], ["N", 0.0199, 0.3411, 0.6658], ["O", 0.9268, 0.1913, 0.6198], ["O", 0.6548, 0.4505, 0.6487], ["N", 0.9898, 0.7356, 0.9143]]}, "structure_after_r2scan": {"lattice_angstrom": [[9.567, 5.524, 0.0], [-9.567, 5.524, 0.0], [0.0, 0.0, 47.817]], "sites_fractional": [["Ga", 0.9968, 0.4969, 0.5871], ["Ga", 0.1643, 0.8303, 0.5868], ["Ga", 0.0046, 0.0014, 0.5914], ["Ga", 0.1674, 0.339, 0.5874], ["Ga", 0.3444, 0.6795, 0.588], ["Ga", 0.3278, 0.1686, 0.5884], ["Ga", 0.5016, 0.503, 0.5818], ["Ga", 0.6699, 0.8439, 0.5852], ["Ga", 0.4941, 0.0044, 0.5906], ["Ga", 0.6737, 0.338, 0.5822], ["Ga", 0.8322, 0.6741, 0.5859], ["Ga", 0.8454, 0.1668, 0.5853], ["N", 0.1686, 0.6639, 0.5745], ["N", 0.3312, 0.0034, 0.5742], ["N", 0.1641, 0.1702, 0.5742], ["N", 0.3362, 0.5073, 0.5726], ["N", 0.5025, 0.8463, 0.573], ["N", 0.5017, 0.3322, 0.5739], ["N", 0.6664, 0.6733, 0.5721], ["N", 0.8424, 0.0009, 0.5728], ["N", 0.6696, 0.1668, 0.5759], ["N", 0.8346, 0.5073, 0.5726], ["N", 0.0015, 0.8361, 0.5732], ["N", 0.0047, 0.339, 0.5716], ["Ga", 0.1672, 0.666, 0.5333], ["Ga", 0.333, 0.0003, 0.5333], ["Ga", 0.1647, 0.1663, 0.5335], ["Ga", 0.3318, 0.501, 0.5323], ["Ga", 0.4996, 0.8349, 0.5327], ["Ga", 0.4985, 0.3317, 0.532], ["Ga", 0.6678, 0.6688, 0.5317], ["Ga", 0.8361, 0.9999, 0.5326], ["Ga", 0.6663, 0.1641, 0.533], ["Ga", 0.8351, 0.5024, 0.5318], ["Ga", 0.0009, 0.8352, 0.5329], ["Ga", 0.0017, 0.3347, 0.532], ["N", 0.0, 0.5, 0.5191], ["N", 0.1667, 0.8333, 0.5191], ["N", 0.0, 0.0, 0.5191], ["N", 0.1667, 0.3333, 0.5191], ["N", 0.3333, 0.6667, 0.5191], ["N", 0.3333, 0.1667, 0.5191], ["N", 0.5, 0.5, 0.5191], ["N", 0.6667, 0.8333, 0.5191], ["N", 0.5, 0.0, 0.5191], ["N", 0.6667, 0.3333, 0.5191], ["N", 0.8333, 0.6667, 0.5191], ["N", 0.8333, 0.1667, 0.5191], ["Ga", 0.0, 0.5, 0.4781], ["Ga", 0.1667, 0.8333, 0.4781], ["Ga", 0.0, 0.0, 0.4781], ["Ga", 0.1667, 0.3333, 0.4781], ["Ga", 0.3333, 0.6667, 0.4781], ["Ga", 0.3333, 0.1667, 0.4781], ["Ga", 0.5, 0.5, 0.4781], ["Ga", 0.6667, 0.8333, 0.4781], ["Ga", 0.5, 0.0, 0.4781], ["Ga", 0.6667, 0.3333, 0.4781], ["Ga", 0.8333, 0.6667, 0.4781], ["Ga", 0.8333, 0.1667, 0.4781], ["N", 0.1667, 0.6667, 0.4648], ["N", 0.3333, 1.0, 0.4648], ["N", 0.1667, 0.1667, 0.4648], ["N", 0.3333, 0.5, 0.4648], ["N", 0.5, 0.8333, 0.4648], ["N", 0.5, 0.3333, 0.4648], ["N", 0.6667, 0.6667, 0.4648], ["N", 0.8333, 1.0, 0.4648], ["N", 0.6667, 0.1667, 0.4648], ["N", 0.8333, 0.5, 0.4648], ["N", 0.0, 0.8333, 0.4648], ["N", 1.0, 0.3333, 0.4648], ["Ga", 0.1667, 0.6667, 0.4238], ["Ga", 0.3333, 1.0, 0.4238], ["Ga", 0.1667, 0.1667, 0.4238], ["Ga", 0.3333, 0.5, 0.4238], ["Ga", 0.5, 0.8333, 0.4238], ["Ga", 0.5, 0.3333, 0.4238], ["Ga", 0.6667, 0.6667, 0.4238], ["Ga", 0.8333, 1.0, 0.4238], ["Ga", 0.6667, 0.1667, 0.4238], ["Ga", 0.8333, 0.5, 0.4238], ["Ga", 0.0, 0.8333, 0.4238], ["Ga", 1.0, 0.3333, 0.4238], ["N", 0.0, 0.5, 0.4104], ["N", 0.1667, 0.8333, 0.4104], ["N", 0.0, 0.0, 0.4104], ["N", 0.1667, 0.3333, 0.4104], ["N", 0.3333, 0.6667, 0.4104], ["N", 0.3333, 0.1667, 0.4104], ["N", 0.5, 0.5, 0.4104], ["N", 0.6667, 0.8333, 0.4104], ["N", 0.5, 0.0, 0.4104], ["N", 0.6667, 0.3333, 0.4104], ["N", 0.8333, 0.6667, 0.4104], ["N", 0.8333, 0.1667, 0.4104], ["Ga", 0.0, 0.5, 0.3695], ["Ga", 0.1667, 0.8333, 0.3695], ["Ga", 0.0, 0.0, 0.3695], ["Ga", 0.1667, 0.3333, 0.3695], ["Ga", 0.3333, 0.6667, 0.3695], ["Ga", 0.3333, 0.1667, 0.3695], ["Ga", 0.5, 0.5, 0.3695], ["Ga", 0.6667, 0.8333, 0.3695], ["Ga", 0.5, 0.0, 0.3695], ["Ga", 0.6667, 0.3333, 0.3695], ["Ga", 0.8333, 0.6667, 0.3695], ["Ga", 0.8333, 0.1667, 0.3695], ["N", 0.1667, 0.6667, 0.3561], ["N", 0.3333, 1.0, 0.3561], ["N", 0.1667, 0.1667, 0.3561], ["N", 0.3333, 0.5, 0.3561], ["N", 0.5, 0.8333, 0.3561], ["N", 0.5, 0.3333, 0.3561], ["N", 0.6667, 0.6667, 0.3561], ["N", 0.8333, 1.0, 0.3561], ["N", 0.6667, 0.1667, 0.3561], ["N", 0.8333, 0.5, 0.3561], ["N", 0.0, 0.8333, 0.3561], ["N", 1.0, 0.3333, 0.3561], ["H", 0.3333, 1.0, 0.3348], ["H", 0.1667, 0.1667, 0.3348], ["H", 0.3333, 0.5, 0.3348], ["H", 0.5, 0.8333, 0.3348], ["H", 0.6667, 0.6667, 0.3348], ["H", 0.6667, 0.1667, 0.3348], ["H", 0.8333, 0.5, 0.3348], ["H", 0.0, 0.8333, 0.3348], ["H", 1.0, 0.3333, 0.3348], ["Ga", 0.9965, 0.504, 0.9987], ["Ga", 0.1663, 0.8326, 0.999], ["Ga", 0.9995, 0.9928, 0.0033], ["Ga", 0.1643, 0.3179, 0.9955], ["Ga", 0.3282, 0.6621, 0.0], ["Ga", 0.3308, 0.1624, 0.9968], ["Ga", 0.5011, 0.501, 0.0036], ["Ga", 0.6584, 0.8277, 0.001], ["Ga", 0.4956, 0.9918, 0.9995], ["Ga", 0.6702, 0.3287, 0.9978], ["Ga", 0.8323, 0.6668, 0.0016], ["Ga", 0.8292, 0.1647, 0.0039], ["N", 0.1616, 0.6623, 0.0138], ["N", 0.3332, 0.0014, 0.0133], ["N", 0.1693, 0.1638, 0.0141], ["N", 0.3274, 0.4901, 0.0116], ["N", 0.4943, 0.8278, 0.0152], ["N", 0.5012, 0.3307, 0.0104], ["N", 0.665, 0.6647, 0.0153], ["N", 0.8302, 0.9976, 0.0133], ["N", 0.6624, 0.1609, 0.0139], ["N", 0.8306, 0.4956, 0.0133], ["N", 0.0007, 0.8272, 0.0154], ["N", 0.0016, 0.3339, 0.0096], ["Ga", 0.166, 0.667, 0.0541], ["Ga", 0.3329, 0.0002, 0.0536], ["Ga", 0.1685, 0.1672, 0.0541], ["Ga", 0.3315, 0.4988, 0.0537], ["Ga", 0.4989, 0.8331, 0.0547], ["Ga", 0.4997, 0.3312, 0.0535], ["Ga", 0.6672, 0.6671, 0.0554], ["Ga", 0.8326, 0.9988, 0.0547], ["Ga", 0.6645, 0.1653, 0.0545], ["Ga", 0.8333, 0.4994, 0.054], ["Ga", 0.0012, 0.8321, 0.055], ["Ga", 0.0022, 0.3352, 0.0534], ["N", 0.0, 0.5, 0.0677], ["N", 0.1667, 0.8333, 0.0677], ["N", 0.0, 0.0, 0.0677], ["N", 0.1667, 0.3333, 0.0677], ["N", 0.3333, 0.6667, 0.0677], ["N", 0.3333, 0.1667, 0.0677], ["N", 0.5, 0.5, 0.0677], ["N", 0.6667, 0.8333, 0.0677], ["N", 0.5, 0.0, 0.0677], ["N", 0.6667, 0.3333, 0.0677], ["N", 0.8333, 0.6667, 0.0677], ["N", 0.8333, 0.1667, 0.0677], ["Ga", 0.0, 0.5, 0.1086], ["Ga", 0.1667, 0.8333, 0.1086], ["Ga", 0.0, 0.0, 0.1086], ["Ga", 0.1667, 0.3333, 0.1086], ["Ga", 0.3333, 0.6667, 0.1086], ["Ga", 0.3333, 0.1667, 0.1086], ["Ga", 0.5, 0.5, 0.1086], ["Ga", 0.6667, 0.8333, 0.1086], ["Ga", 0.5, 0.0, 0.1086], ["Ga", 0.6667, 0.3333, 0.1086], ["Ga", 0.8333, 0.6667, 0.1086], ["Ga", 0.8333, 0.1667, 0.1086], ["N", 0.1667, 0.6667, 0.122], ["N", 0.3333, 1.0, 0.122], ["N", 0.1667, 0.1667, 0.122], ["N", 0.3333, 0.5, 0.122], ["N", 0.5, 0.8333, 0.122], ["N", 0.5, 0.3333, 0.122], ["N", 0.6667, 0.6667, 0.122], ["N", 0.8333, 1.0, 0.122], ["N", 0.6667, 0.1667, 0.122], ["N", 0.8333, 0.5, 0.122], ["N", 0.0, 0.8333, 0.122], ["N", 1.0, 0.3333, 0.122], ["Ga", 0.1667, 0.6667, 0.1629], ["Ga", 0.3333, 1.0, 0.1629], ["Ga", 0.1667, 0.1667, 0.1629], ["Ga", 0.3333, 0.5, 0.1629], ["Ga", 0.5, 0.8333, 0.1629], ["Ga", 0.5, 0.3333, 0.1629], ["Ga", 0.6667, 0.6667, 0.1629], ["Ga", 0.8333, 1.0, 0.1629], ["Ga", 0.6667, 0.1667, 0.1629], ["Ga", 0.8333, 0.5, 0.1629], ["Ga", 0.0, 0.8333, 0.1629], ["Ga", 1.0, 0.3333, 0.1629], ["N", 0.0, 0.5, 0.1763], ["N", 0.1667, 0.8333, 0.1763], ["N", 0.0, 0.0, 0.1763], ["N", 0.1667, 0.3333, 0.1763], ["N", 0.3333, 0.6667, 0.1763], ["N", 0.3333, 0.1667, 0.1763], ["N", 0.5, 0.5, 0.1763], ["N", 0.6667, 0.8333, 0.1763], ["N", 0.5, 0.0, 0.1763], ["N", 0.6667, 0.3333, 0.1763], ["N", 0.8333, 0.6667, 0.1763], ["N", 0.8333, 0.1667, 0.1763], ["Ga", 0.0, 0.5, 0.2173], ["Ga", 0.1667, 0.8333, 0.2173], ["Ga", 0.0, 0.0, 0.2173], ["Ga", 0.1667, 0.3333, 0.2173], ["Ga", 0.3333, 0.6667, 0.2173], ["Ga", 0.3333, 0.1667, 0.2173], ["Ga", 0.5, 0.5, 0.2173], ["Ga", 0.6667, 0.8333, 0.2173], ["Ga", 0.5, 0.0, 0.2173], ["Ga", 0.6667, 0.3333, 0.2173], ["Ga", 0.8333, 0.6667, 0.2173], ["Ga", 0.8333, 0.1667, 0.2173], ["N", 0.1667, 0.6667, 0.2306], ["N", 0.3333, 1.0, 0.2306], ["N", 0.1667, 0.1667, 0.2306], ["N", 0.3333, 0.5, 0.2306], ["N", 0.5, 0.8333, 0.2306], ["N", 0.5, 0.3333, 0.2306], ["N", 0.6667, 0.6667, 0.2306], ["N", 0.8333, 1.0, 0.2306], ["N", 0.6667, 0.1667, 0.2306], ["N", 0.8333, 0.5, 0.2306], ["N", 0.0, 0.8333, 0.2306], ["N", 1.0, 0.3333, 0.2306], ["H", 0.3333, 1.0, 0.252], ["H", 0.1667, 0.1667, 0.252], ["H", 0.3333, 0.5, 0.252], ["H", 0.5, 0.8333, 0.252], ["H", 0.6667, 0.6667, 0.252], ["H", 0.6667, 0.1667, 0.252], ["H", 0.8333, 0.5, 0.252], ["H", 0.0, 0.8333, 0.252], ["H", 1.0, 0.3333, 0.252], ["Si", 0.8607, 0.8432, 0.7976], ["Si", 0.7345, 0.2819, 0.803], ["N", 0.7167, 0.1162, 0.7964], ["O", 0.2105, 0.323, 0.8405], ["Si", 0.3368, 0.9757, 0.948], ["Si", 0.3721, 0.5371, 0.6344], ["O", 0.1087, 0.5777, 0.6953], ["O", 0.3911, 0.5975, 0.8829], ["O", 0.0748, 0.6535, 0.7885], ["Si", 0.6961, 0.7094, 0.9463], ["O", 0.6295, 0.8101, 0.8644], ["Si", 0.0615, 0.3155, 0.8335], ["O", 0.8672, 0.3899, 0.7814], ["N", 0.7493, 0.8921, 0.8094], ["N", 0.4972, 0.8684, 0.8174], ["N", 0.5233, 0.4539, 0.6961], ["Si", 0.1862, 0.6844, 0.9466], ["Si", 0.6051, 0.3783, 0.6807], ["Si", 0.7512, 0.634, 0.7485], ["N", 0.6003, 0.6873, 0.662], ["O", 0.4379, 0.9592, 0.7158], ["N", 0.4658, 0.7076, 0.7097], ["O", 0.3579, 0.0204, 0.9148], ["Si", 0.0284, 0.491, 0.7909], ["Si", 0.3752, 0.8675, 0.8378], ["O", 0.7278, 0.2049, 0.6473], ["Si", 0.6051, 0.8052, 0.8303], ["Si", 0.1402, 0.1586, 0.8887], ["N", 0.9434, 0.9851, 0.7757], ["O", 0.1527, 0.2526, 0.9593], ["O", 0.0903, 0.7777, 0.8643], ["O", 0.2474, 0.0081, 0.6644], ["O", 0.4836, 0.8095, 0.9167], ["Si", 0.5462, 0.7513, 0.7427], ["Si", 0.8934, 0.2956, 0.639], ["O", 0.7816, 0.4909, 0.9235], ["O", 0.0811, 0.2694, 0.8957], ["O", 0.434, 0.1949, 0.7384], ["N", 0.5582, 0.8772, 0.7601], ["O", 0.1122, 0.4497, 0.7673], ["N", 0.0672, 0.0337, 0.915], ["Si", 0.5673, 0.8126, 0.6447], ["Si", 0.8591, 0.0742, 0.7917], ["Si", 0.0122, 0.317, 0.7479], ["Si", 0.1881, 0.098, 0.6478], ["N", 0.0557, 0.4594, 0.8239], ["O", 0.931, 0.3924, 0.7257], ["O", 0.0005, 0.9843, 0.7032], ["N", 0.1432, 0.8024, 0.626], ["Si", 0.9636, 0.3257, 0.8934], ["O", 0.7193, 0.3038, 0.9631], ["N", 0.4066, 0.6996, 0.6273], ["Si", 0.9163, 0.4213, 0.848], ["Si", 0.5565, 0.9731, 0.7874], ["O", 0.1648, 0.1425, 0.7397], ["O", 0.8324, 0.7221, 0.7201], ["Si", 0.9776, 0.8271, 0.705], ["Si", 0.665, 0.5986, 0.6413], ["O", 0.9071, 0.1748, 0.7608], ["N", 0.9966, 0.7583, 0.6732], ["O", 0.5793, 0.5488, 0.9367], ["Si", 0.9916, 0.8056, 0.6388], ["N", 0.201, 0.6758, 0.9117], ["O", 0.436, 0.0197, 0.7812], ["O", 0.7907, 0.8136, 0.9218], ["N", 0.8161, 0.6739, 0.9636], ["N", 0.3187, 0.6681, 0.9613], ["Si", 0.4917, 0.5799, 0.689], ["Si", 0.2869, 0.9097, 0.6452], ["O", 0.5955, 0.2824, 0.789], ["N", 0.1304, 0.0699, 0.8563], ["O", 0.287, 0.9346, 0.8243], ["N", 0.2183, 0.3949, 0.6252], ["Si", 0.3919, 0.1819, 0.9184], ["N", 0.1912, 0.8324, 0.9598], ["O", 0.6111, 0.6528, 0.7491], ["Si", 0.1147, 0.048, 0.7691], ["N", 0.45, 0.0099, 0.6304], ["O", 0.7677, 0.4249, 0.6924], ["N", 0.0044, 0.1716, 0.8137], ["O", 0.91, 0.8519, 0.8743], ["O", 0.0127, 0.9771, 0.9666], ["O", 0.5246, 0.6313, 0.8314], ["N", 0.0873, 0.3052, 0.7168], ["Si", 0.5396, 0.6319, 0.8668], ["N", 0.4805, 0.9654, 0.9605], ["N", 0.6097, 0.5429, 0.8804], ["Si", 0.2922, 0.0063, 0.7938], ["Si", 0.3607, 0.7205, 0.8935], ["Si", 0.7737, 0.3832, 0.7244], ["Si", 0.9401, 0.8601, 0.9073], ["Si", 0.0365, 0.4089, 0.6983], ["N", 0.0359, 0.9777, 0.6307], ["O", 0.0098, 0.5709, 0.9579], ["N", 0.2356, 0.132, 0.7977], ["N", 0.1509, 0.9101, 0.7718], ["O", 0.6843, 0.8968, 0.6219], ["N", 0.3477, 0.8142, 0.8686], ["N", 0.5625, 0.298, 0.9167], ["Si", 0.0214, 0.7646, 0.7887], ["Si", 0.0702, 0.6729, 0.8903], ["O", 0.3054, 0.237, 0.9003], ["N", 0.1707, 0.2024, 0.6738], ["N", 0.3092, 0.1253, 0.9553], ["O", 0.3093, 0.1941, 0.6256], ["N", 0.7639, 0.3584, 0.8339], ["Si", 0.155, 0.1644, 0.8255], ["Si", 0.5069, 0.1298, 0.7166], ["O", 0.9167, 0.4314, 0.6217], ["N", 0.7053, 0.4617, 0.7448], ["N", 0.8234, 0.6953, 0.6252], ["N", 0.9814, 0.8284, 0.8192], ["Si", 0.7244, 0.3148, 0.9288], ["Si", 0.1076, 0.1563, 0.7089], ["Si", 0.1281, 0.1011, 0.948], ["O", 0.5105, 0.5241, 0.6214], ["N", 0.8315, 0.2671, 0.9154], ["Si", 0.5833, 0.2912, 0.756], ["O", 0.285, 0.8063, 0.6754], ["N", 0.6138, 0.785, 0.9635], ["O", 0.1039, 0.8007, 0.7181], ["N", 0.9897, 0.4976, 0.8798], ["Si", 0.1663, 0.3395, 0.6584], ["O", 0.3283, 0.4969, 0.6692], ["O", 0.9363, 0.276, 0.8588], ["Si", 0.481, 0.81, 0.95], ["Si", 0.9038, 0.6267, 0.9414], ["Si", 0.6147, 0.4742, 0.9096], ["N", 0.5317, 0.1873, 0.6819], ["Si", 0.1188, 0.727, 0.6898], ["N", 0.6619, 0.2183, 0.7345], ["Si", 0.5722, 0.0912, 0.6575], ["Si", 0.4462, 0.8472, 0.6955], ["N", 0.8509, 0.7059, 0.7771], ["N", 0.5637, 0.9302, 0.6697], ["Si", 0.0351, 0.8822, 0.8525], ["N", 0.0133, 0.3427, 0.666], ["O", 0.9212, 0.1904, 0.6204], ["O", 0.6491, 0.4475, 0.6492], ["N", 0.9885, 0.7339, 0.9146]]}, "definitions": "The barrier for holes is the channel's valence edge less the insulator's, and that for electrons is the insulator's conduction edge less the channel's. By our own rule, the glass's valence edge passes over one filled level for every 20 anions, which in oxides usually puts it 0.2 to 0.7 eV under the highest, and with nitrogen can put it further. Its conduction edge passes over up to as many empty levels that are spread over fewer than ten atoms.", "run_times": ["r²SCAN and HSE06 on the channel's crystal (4 atoms): 11 s on 16 vCPUs (Intel Xeon).", "melt, quench and vibrations of the glass with PET-MAD, 6 runs (125 atoms): 1,807 to 3,124 s each on 4 vCPUs (AMD EPYC).", "r²SCAN relaxation of the glass in the DFT code, 5 runs (125 atoms): 89 to 434 s each on 16 vCPUs (AMD EPYC).", "levels of the glass in the DFT code, once with HSE06 and twice with dielectric-dependent PBE0, 5 runs (125 atoms): 281 to 481 s each on 16 vCPUs (AMD EPYC, Intel Xeon).", "r²SCAN relaxation of the glass in the DFT code, with no result: 279 s on 16 vCPUs (AMD EPYC).", "melt and quench of the insulator on the channel with PET-MAD, 10 runs (308 atoms): 1,263 to 2,426 s each on 16 vCPUs (AMD EPYC).", "r²SCAN relaxation of the stack in the DFT code, 10 runs (398 atoms): 391 to 1,779 s each on 16 vCPUs (AMD EPYC, Intel Xeon)."]}